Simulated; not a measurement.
{"material": "amorphous Si₇₇N₁₃H₁₀ at 2.228 g/cm³", "family": "covalent amorphous films", "design": {"base": "Si", "second": "N", "second_percent": 13, "third": "H", "third_percent": 10, "fourth": null, "fourth_percent": 0, "packing": 93}, "nominal_atomic_percent": {"H": 10.0, "N": 13.0, "Si": 77.0}, "method": "One cell of this glass, which learned potentials quenched from the melt and DFT then relaxed. One cell's values scatter about the glass's. Springs hindered gas molecules from forming while it was hot, and where there is Si they also hinder any O from bonding to C or H. The density is an input. So fast a quench leaves far more dangling bonds than a real film has, and the composition may really crystallise or unmix. VASP then calculated the cells in r²SCAN+rVV10 at one k-point, without spin. A cell counts as relaxed if no force is over 0.15 eV/Å. A learned potential proposes how the ions follow a strain or a field, and directions in which it slides are pinned. That can leave one cell's modulus a fifth too high. The moduli are Voigt's averages, an upper bound. Neighbours are counted within 0.4 Å of the sum of their covalent radii but not across four-membered rings, and their means are over the atoms other than hydrogen. The mean bond length averages each kind of bond's median, and leaves out bonds to hydrogen. The formation energy is from the elements' crystals and molecules, whose runs had their own cutoff and k-meshes, with no correction. The electrons' responses are plain r²SCAN's. The spectrum is of independent electrons on a finer mesh, with the empty bands raised by HSE06's shift. The index is at 633 nm, from ε∞ in a finite field, with that spectrum's dispersion. A defect's absorption can pull a cell's index below √ε∞.", "check_against_measurements": {"summary": "Against measurements on deposited films, at their measured densities, this method's mean error, and its root-mean-square error in a change, were: Young's modulus 15% high and 31% (9 cases, and 4 with no value); index 31% high and 76% (10 cases, and 7 with no value); dielectric constant κ 4% low and 23% (13 cases, and 1 with no value). Over amorphous materials of all sorts, they were 1% high and 2% for 50 bond lengths, and 1% high and 13% for 53 coordination numbers. The index did no better than predicting no change. No formation energy or thermal conductivity was compared.", "properties": {"Young's modulus": {"bar": "missed, with an error in a change of 31%, against a bar of 22% and 143% for predicting no change", "least_change_taken_as_resolved": "37%"}, "dielectric constant κ": {"bar": "missed, with an error in a change of 23%, against a bar of 15% and 40% for predicting no change", "least_change_taken_as_resolved": "27%"}, "mean bond length": {"bar": "missed, with an error in a change of 2.7% among films, against a bar of 2% and 22% for predicting no change", "least_change_taken_as_resolved": "4%"}, "mean coordination number": {"bar": "missed, with an error in a change of 13% (15% among films), against a bar of 10% and 69% for predicting no change", "least_change_taken_as_resolved": "17%"}}, "failed": {"refractive index": "an error in a change of 76%, against a bar of 3.5% and 18% for predicting no change"}}, "atoms_in_the_cell": {"H": 11, "N": 13, "Si": 82}, "density_g_per_cm3": 2.228, "youngs_modulus_gpa": 116.231, "mean_coordination": 3.863, "mean_bond_length_angstrom": 2.24, "formation_energy_ev_per_atom": -0.011, "pressure_gpa": -1.733, "static_dielectric_constant": 12.065, "refractive_index": 3.85, "bulk_modulus_gpa": 68.244, "shear_modulus_gpa": 47.787, "electronic_dielectric_constant": 10.51, "hse06_gap_between_levels_at_gamma_ev": 1.418, "failures": [], "structure_from_the_learned_potential": {"cubic_cell_side_angstrom": 12.299, "positions_angstrom": {"H": [[5.531, 0.333, 10.551], [4.264, 0.28, 11.92], [10.036, 2.759, 1.169], [5.157, 2.317, 10.233], [5.201, 1.642, 5.221], [2.533, 1.679, 12.072], [2.822, 2.122, 4.575], [2.394, 11.949, 10.673], [8.007, 12.099, 4.285], [7.042, 0.438, 2.036], [10.792, 4.071, 10.001]], "N": [[8.757, 1.849, 5.94], [9.443, 2.001, 3.58], [11.656, 4.798, 0.755], [0.434, 1.528, 5.321], [8.151, 4.385, 4.691], [8.694, 2.504, 8.687], [11.833, 3.192, 3.028], [11.492, 6.26, 3.25], [10.501, 12.026, 5.038], [8.366, 12.118, 7.595], [10.945, 1.095, 7.528], [10.825, 3.716, 5.504], [1.062, 8.186, 4.193]], "Si": [[4.322, 9.916, 4.858], [8.07, 5.489, 0.972], [11.592, 11.536, 10.148], [1.872, 4.087, 10.653], [12.277, 3.127, 4.729], [2.283, 9.375, 7.688], [9.194, 9.038, 11.518], [8.066, 12.211, 11.344], [1.674, 2.45, 8.76], [10.862, 7.513, 2.159], [3.361, 3.605, 1.879], [9.109, 0.692, 4.681], [2.032, 5.293, 2.776], [4.663, 5.201, 8.877], [5.635, 8.915, 3.256], [3.164, 1.065, 7.513], [0.163, 3.475, 12.181], [6.221, 6.898, 4.201], [2.137, 1.063, 5.38], [5.238, 1.908, 6.694], [11.495, 7.792, 8.775], [4.065, 8.161, 1.772], [5.33, 3.748, 10.614], [5.036, 4.667, 3.115], [4.853, 6.066, 1.166], [10.097, 11.266, 11.983], [0.533, 8.632, 1.124], [3.74, 11.154, 8.236], [10.961, 4.699, 6.961], [6.819, 11.641, 1.043], [0.363, 10.508, 6.787], [8.202, 5.824, 9.709], [1.069, 4.39, 7.439], [8.92, 4.207, 8.113], [4.184, 5.68, 5.161], [4.015, 9.34, 12.08], [0.819, 11.014, 1.092], [1.592, 4.885, 5.126], [5.672, 11.622, 9.476], [9.482, 9.094, 3.499], [11.037, 10.066, 8.436], [1.87, 1.972, 1.086], [6.623, 0.117, 7.531], [5.711, 8.291, 7.401], [10.912, 2.69, 10.616], [3.745, 4.485, 12.081], [8.632, 2.229, 10.48], [9.159, 8.636, 5.921], [6.052, 8.5, 11.151], [5.335, 4.317, 6.785], [1.8, 8.823, 11.367], [7.509, 10.177, 9.997], [2.282, 5.677, 8.977], [11.135, 12.089, 1.697], [4.441, 11.523, 0.647], [1.283, 11.059, 11.118], [7.34, 5.041, 3.267], [7.54, 9.583, 2.148], [7.583, 7.868, 0.533], [10.953, 10.899, 3.73], [1.957, 7.691, 2.718], [11.728, 0.348, 6.147], [7.342, 7.238, 6.146], [7.564, 4.92, 6.303], [6.11, 7.02, 9.342], [8.804, 10.416, 7.824], [5.472, 10.56, 6.743], [2.509, 11.321, 4.224], [10.367, 5.969, 0.402], [2.592, 12.122, 2.025], [10.924, 7.08, 6.561], [11.878, 1.292, 9.021], [12.132, 4.817, 2.428], [3.673, 8.028, 6.191], [0.646, 9.866, 4.545], [0.115, 6.778, 4.715], [9.309, 3.139, 4.903], [1.495, 7.843, 9.284], [9.226, 1.325, 7.504], [10.639, 2.096, 2.346], [7.509, 4.203, 11.304], [10.069, 7.07, 10.555]]}}, "structure_relaxed_by_dft": {"cubic_cell_side_angstrom": 12.299, "positions_angstrom": {"H": [[5.562, 0.084, 10.661], [4.267, 0.397, 11.976], [10.035, 2.715, 1.109], [5.169, 2.301, 10.328], [5.236, 1.529, 5.236], [2.517, 1.659, 12.064], [2.832, 2.11, 4.605], [2.453, 11.948, 10.678], [7.975, 12.074, 4.269], [7.156, 0.476, 1.946], [10.815, 4.141, 10.001]], "N": [[8.713, 1.861, 5.917], [9.42, 1.996, 3.568], [11.732, 4.842, 0.758], [0.422, 1.514, 5.311], [8.121, 4.416, 4.668], [8.662, 2.536, 8.677], [11.789, 3.19, 3.014], [11.466, 6.259, 3.254], [10.481, 12.045, 5.035], [8.375, 12.154, 7.559], [10.922, 1.124, 7.526], [10.773, 3.688, 5.515], [1.023, 8.168, 4.231]], "Si": [[4.34, 9.91, 4.862], [8.202, 5.523, 0.965], [11.641, 11.563, 10.158], [1.855, 4.053, 10.606], [12.213, 3.103, 4.719], [2.3, 9.351, 7.674], [9.089, 9.064, 11.4], [8.14, 12.252, 11.249], [1.66, 2.444, 8.73], [10.88, 7.533, 2.16], [3.308, 3.551, 1.898], [9.065, 0.689, 4.673], [2.078, 5.258, 2.905], [4.671, 5.158, 8.85], [5.649, 8.936, 3.237], [3.166, 1.036, 7.526], [0.172, 3.483, 12.172], [6.318, 6.99, 4.244], [2.128, 1.053, 5.399], [5.243, 1.866, 6.7], [11.525, 7.813, 8.778], [3.948, 8.249, 1.865], [5.294, 3.754, 10.67], [5.071, 4.777, 2.846], [4.628, 6.257, 0.87], [10.115, 11.245, 11.96], [0.54, 8.635, 1.143], [3.758, 11.111, 8.229], [10.925, 4.701, 6.954], [6.887, 11.669, 0.97], [0.409, 10.538, 6.785], [8.183, 5.836, 9.705], [1.073, 4.419, 7.436], [8.898, 4.227, 8.103], [4.39, 5.774, 4.998], [4.003, 9.369, 12.13], [0.841, 11.016, 1.111], [1.433, 4.835, 5.132], [5.673, 11.415, 9.549], [9.476, 9.104, 3.513], [11.115, 10.1, 8.434], [1.854, 1.929, 1.088], [6.616, 0.08, 7.609], [5.689, 8.289, 7.453], [10.902, 2.754, 10.611], [3.616, 4.443, 12.099], [8.63, 2.276, 10.479], [9.182, 8.666, 5.952], [5.659, 7.743, 11.62], [5.326, 4.304, 6.725], [1.8, 8.832, 11.389], [7.722, 10.296, 9.86], [2.292, 5.688, 8.973], [11.138, 12.065, 1.698], [4.49, 11.569, 0.62], [1.329, 11.082, 11.136], [7.374, 5.143, 3.234], [7.549, 9.621, 2.134], [7.637, 7.893, 0.533], [10.957, 10.892, 3.748], [1.922, 7.67, 2.771], [11.7, 0.362, 6.148], [7.386, 7.275, 6.237], [7.553, 4.941, 6.296], [6.076, 6.999, 9.406], [8.912, 10.481, 7.778], [5.506, 10.549, 6.727], [2.525, 11.305, 4.25], [10.443, 6.007, 0.381], [2.635, 12.077, 2.044], [10.924, 7.102, 6.578], [11.852, 1.33, 9.027], [12.164, 4.822, 2.453], [3.688, 7.994, 6.162], [0.65, 9.863, 4.561], [0.055, 6.765, 4.732], [9.258, 3.146, 4.883], [1.519, 7.856, 9.302], [9.198, 1.369, 7.484], [10.608, 2.086, 2.328], [7.491, 4.24, 11.332], [10.066, 7.09, 10.521]]}}, "run_times": ["melt and quenches on learned NEPs in LAMMPS, and an anneal on PET-MAD-S 1.6, 6 runs (105 to 111 atoms): 3,116 to 5,513 s each on 4 vCPUs (AMD EPYC, Intel Xeon).", "r²SCAN+rVV10 relaxation in VASP, 6 runs (105 to 111 atoms): 500 to 1,012 s each on 16 vCPUs (AMD EPYC, Intel Xeon).", "r²SCAN response to a field in VASP, with no result, 2 runs: 94 to 117 s each on 16 vCPUs (AMD EPYC).", "r²SCAN+rVV10 elastic constants in VASP, 6 runs (105 to 111 atoms): 1,182 to 1,670 s each on 16 vCPUs (AMD EPYC, Intel Xeon).", "HSE06 levels in VASP, 4 runs (105 to 111 atoms): 101 to 160 s each on 16 vCPUs (AMD EPYC, Intel Xeon).", "r²SCAN optical spectrum in VASP, 4 runs (105 to 111 atoms): 386 to 1,235 s each on 16 vCPUs (AMD EPYC, Intel Xeon).", "r²SCAN response to a field in VASP, 2 runs (105 to 106 atoms): 1,189 to 2,046 s each on 16 vCPUs (AMD EPYC, Intel Xeon).", "r²SCAN+rVV10 force constants in VASP, 2 runs (105 to 106 atoms): 1,072 to 1,085 s each on 16 vCPUs (AMD EPYC)."]}